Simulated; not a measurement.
{"formula": "SbTeI", "space_group": "C2/m", "property": "the band gap in LAK, TASK, mTASK or HLE17, semilocal stand-ins for a hybrid", "method": {"name": "a meta-GGA made for gaps, starting from the crystal as relaxed in r²SCAN+rVV10", "program": "VASP 6.6.1", "settings": {"functional": "mTASK"}, "run_in": "mTASK", "in_general": "Each meta-GGA is self-consistent on the ground state's structure and magnetic order, without spin–orbit coupling. In our tests against measured gaps, mean errors for s–p semiconductors and wide-gap insulators were: TASK +0.1 and −0.5 eV, mTASK +0.4 and +0.5, LAK −0.2 and −2.4, HLE17 −0.3 and −1.7, and r²SCAN −0.6 and −2.5. All were low for oxides with empty d shells, and TASK averaged −0.7 in oxides and fluorides. VASP gives the levels, and our own scripts find the band edges. Any check in GPAW calls Libxc through a wrapper of our own for LAK and HLE17, and makes some of its PAW files afresh.", "caveats": ["It is sometimes given in P-1, a subgroup of this structure's C2/m."]}, "structure": {"cell": {"a": 13.865, "b": 4.25, "c": 9.355, "beta": 129.02}, "sites": [["Sb", "4i", 0.1322, 0, 0.2553], ["Te", "4i", 0.1761, 0, 0.5955], ["I", "4i", 0.4193, 0, 0.1359]], "relaxed_in": "r²SCAN+rVV10", "starting_structure": "a measured one from the Crystallography Open Database"}, "values": {"band_gap_in_mTASK_in_eV": 1.35, "excess_of_the_least_direct_gap_over_the_band_gap_in_mTASK_in_eV": 0.43}, "notes_on_the_results": {"notes": ["Band gap in mTASK, by VASP, on the structure that r²SCAN+rVV10 gave: 1.35 eV, indirect, from a point near k = (0, 0.15, 0) to the zone-boundary point k = (0, 0, 0.5). The least direct gap is 1.77 eV, at the zone-boundary point k = (0, 0, 0.5). Here k is in the reciprocal axes of the conventional cell.", "Band gap in r²SCAN+rVV10 itself, by our DFT code in the ground state: 0.92 eV, indirect, from a point near k = (0, 0.15, 0) to a point near k = (0.27, 0, 0.38)."]}, "run_times": {"this_calculation": ["VASP, mTASK ground state and band-edge search (6 atoms, 81 k-points): 2.1 min on 16 vCPUs (Intel Xeon)."]}}